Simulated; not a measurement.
{"formula": "Cr3IrN", "space_group": "Pm-3m", "property": "core-level shift in X-ray photoemission", "of": {"line": "Ir 4f", "reference": "iridium, in space group 225"}, "method": {"name": "r²SCAN without spin–orbit coupling, with a core electron lifted to the Fermi level on one atom in a supercell of 40 atoms, and the valence electrons relaxed (ΔSCF). Our own script subtracts the reference crystal's result", "program": "VASP 6.6.1", "known_error": "Our only tests on magnets were ten lines of Fe, Co, Ni, NiO, Co₃Sn₂S₂, CuBi₂O₄ and VN (to which r²SCAN gives moments), of which divalent Cu's lay 1.5 eV below the measured one, and the others from 0.7 below to 0.4 above, while in ionic oxides without moments most lines were about 1 eV too high."}, "notes": ["A positive shift is a higher binding energy than the reference's. The initial-state part is from the level's depth in the ground state, and the screening part is positive where the hole is screened less well than in the reference. Satellites, vibrations and surfaces are left out.", "The level's depth is from the crystal's own cell, and the screening part from two runs of the supercell with the same settings, with the hole and without. There the hole's atom is a species of its own, and the others may have softer PAW files.", "The reference was calculated at its measured structure.", "The remaining notes are on the crystal's structure and ground state.", "r²SCAN can give a metal moments that are too large, or that the real one lacks, and can choose the wrong order.", "r²SCAN puts the magnetic metals Cr, Fe and Co too low in energy beside many of their compounds, so this crystal's energy above the hull may be too high."], "caution": "The crystal's structure or ground state is in some doubt; see the notes after the results.", "structure": {"cell": {"a": 3.881}, "sites": [["Cr", "3c", 0, 0.5, 0.5], ["Ir", "1a", 0, 0, 0], ["N", "1b", 0.5, 0.5, 0.5]], "relaxed_in": "r²SCAN", "starting_structure": "a calculated one from the Materials Project"}, "values": {"binding_energy_from_the_fermi_level_eV": 59.68, "binding_energy_shift_eV": -1.12, "initial_state_part_eV": -1.25, "screening_part_eV": 0.13, "counted_from": "the Fermi level", "reference_counted_from": "the Fermi level"}, "ground_state": {"method": "r²SCAN", "program": "our DFT code", "energy_above_hull_meV_per_atom": 94, "magnetic_order": "ferrimagnetic"}, "notes_on_the_results": {"notes": ["The spins were started in the crystal's ferrimagnetic order. The reference, iridium, is calculated with no moments allowed, so any shift includes what the moments themselves do.", "The remaining notes are on the crystal's structure and ground state.", "A non-collinear magnetic order, of which none was calculated, is likely to be lower.", "In its magnetic order, a distortion strains the crystal by up to 0.2%, which is averaged out in the structure that is given."]}, "run_times": {"this_property": ["VASP, r²SCAN ground state with its core levels, 2 runs: 13 s (1 atom, 24×24×24 k-mesh) and 77 s (5 atoms, 1,458 k-points, spin-polarised) on 16 vCPUs.", "VASP, r²SCAN ΔSCF core-level binding energy from a ground state and a core-hole run, 2 runs: 4.0 min (27 atoms, 4×4×4 k-mesh) and 15 min (40 atoms, 45 k-points, spin-polarised) on 16 vCPUs (Intel Xeon).", "Together these used 5.6 vCPU-hours.", "Its runs, timed or not, include those on its reference."]}}